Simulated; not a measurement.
{"material": "amorphous Si₇₉Ti₁₃Al₈ oxide", "family": "silicate glasses and oxynitrides", "design": {"base": "Si", "second": "Al", "second_percent": 8, "third": "Ti", "third_percent": 13, "fourth": null, "fourth_percent": 0, "nitrogen": 0}, "nominal_atomic_percent": {"Al": 2.7, "O": 66.22, "Si": 26.69, "Ti": 4.39}, "method": "One cell of this glass, which learned potentials quenched from the melt and DFT then relaxed. One cell's values scatter about the glass's. Springs kept the hot anions from pairing. So fast a quench leaves more disorder than a real glass has, and the composition may really crystallise or unmix. VASP then calculated the cells in r²SCAN+rVV10 at one k-point, without spin. A learned potential proposes how the ions follow a strain or a field, and directions in which it slides are pinned. That can leave one cell's modulus a fifth too high. The moduli are Voigt's averages, an upper bound. Neighbours are counted within 1.32 times the cation's usual distance to its three nearest anions, and their means are over the cations. The mean bond length averages each kind of bond's median. The formation energy is from the elements' crystals and molecules, with no correction. The electrons' responses are plain r²SCAN's. The spectrum is of independent electrons on a finer mesh, with the empty bands raised by HSE06's shift. Tauc's line is fitted where α is 30,000 to 100,000 per cm, and no gap is given where it ends well below the cells' lowest transitions. The index is at 633 nm, from ε∞ in a finite field, with that spectrum's dispersion.", "check_against_measurements": {"summary": "Against measurements on dense films and bulk glasses of oxides and oxynitrides, this method's mean error, and its root-mean-square error in a change, were: density 1% low and 5% (45 cases); Young's modulus 18% low and 21% (29 cases); index 1% high and 3% (34 cases); dielectric constant κ 3% low and 37% (76 cases); Tauc gap 13% low and 23% (31 cases, and 1 with no value). Over amorphous materials of all sorts, they were 1% high and 2% for 50 bond lengths, and 1% high and 13% for 53 coordination numbers. No formation energy or thermal conductivity was compared.", "properties": {"density": {"bar": "met", "least_change_taken_as_resolved": "12%"}, "Young's modulus": {"bar": "missed, with an error in a change of 21% (23% among films), against a bar of 11% and 64% for predicting no change", "least_change_taken_as_resolved": "26%"}, "refractive index": {"bar": "missed, with an error in a change of 4.1% among films, against a bar of 3.5% and 19% for predicting no change", "least_change_taken_as_resolved": "7%"}, "dielectric constant κ": {"bar": "missed, with an error in a change of 37% (45% among films), against a bar of 15% and 90% for predicting no change", "least_change_taken_as_resolved": "57%"}, "Tauc gap": {"bar": "missed, with an error in a change of 23%, against a bar of 9% and 39% for predicting no change", "least_change_taken_as_resolved": "26%"}, "mean bond length": {"bar": "missed, with an error in a change of 2.7% among films, against a bar of 2% and 22% for predicting no change", "least_change_taken_as_resolved": "4%"}, "mean coordination number": {"bar": "missed, with an error in a change of 13% (15% among films), against a bar of 10% and 69% for predicting no change", "least_change_taken_as_resolved": "17%"}}}, "atoms_in_the_cell": {"Al": 4, "O": 66, "Si": 26, "Ti": 4}, "density_g_per_cm3": 2.287, "youngs_modulus_gpa": 50.203, "mean_coordination": 4.0, "mean_bond_length_angstrom": 1.651, "formation_energy_ev_per_atom": -3.018, "bulk_modulus_gpa": 38.722, "shear_modulus_gpa": 19.551, "failures": [], "structure_from_the_learned_potential": {"cubic_cell_side_angstrom": 11.478, "positions_angstrom": {"Al": [[5.885, 5.148, 0.291], [0.886, 4.744, 11.235], [4.982, 2.445, 9.99], [6.868, 8.191, 0.218]], "O": [[5.259, 4.985, 4.318], [0.821, 3.187, 10.635], [0.965, 7.357, 3.0], [1.146, 0.577, 11.12], [5.348, 7.889, 5.842], [3.347, 5.908, 2.754], [6.67, 6.537, 11.358], [4.937, 5.939, 7.436], [3.501, 3.354, 3.277], [1.113, 4.461, 6.0], [7.461, 0.271, 4.032], [7.442, 11.331, 10.958], [9.777, 7.529, 3.384], [2.042, 1.827, 1.768], [10.52, 9.041, 1.429], [7.067, 7.593, 7.857], [0.038, 7.298, 5.421], [3.034, 10.884, 1.126], [3.979, 10.081, 4.811], [10.204, 3.743, 5.216], [7.143, 1.168, 6.471], [2.639, 7.923, 0.793], [5.574, 1.64, 11.382], [10.838, 11.112, 7.621], [9.594, 4.091, 9.36], [4.495, 1.163, 6.349], [9.621, 6.516, 1.003], [11.447, 5.825, 10.27], [6.387, 10.199, 5.892], [0.917, 2.95, 3.908], [5.804, 10.171, 9.115], [7.911, 2.565, 10.851], [1.796, 11.378, 6.69], [8.892, 10.712, 6.002], [9.532, 11.128, 2.587], [5.888, 3.418, 6.299], [7.586, 1.244, 1.641], [11.29, 9.555, 3.902], [0.418, 5.245, 1.409], [9.071, 6.642, 9.369], [0.888, 1.413, 8.689], [7.944, 8.465, 1.531], [5.397, 4.534, 1.775], [9.415, 8.835, 7.917], [9.323, 2.094, 3.385], [3.291, 2.838, 9.916], [4.118, 9.828, 7.268], [10.929, 5.808, 7.742], [9.885, 3.907, 0.445], [9.672, 4.686, 2.895], [3.347, 9.982, 9.976], [5.091, 4.33, 10.468], [0.602, 11.152, 2.017], [4.224, 7.85, 8.931], [5.748, 2.017, 8.536], [2.653, 1.039, 4.203], [3.035, 5.409, 9.101], [5.35, 9.056, 0.34], [7.663, 3.83, 4.371], [2.356, 6.897, 7.183], [8.295, 11.01, 8.545], [7.063, 5.79, 5.975], [7.776, 8.857, 10.061], [2.617, 5.032, 0.079], [10.297, 1.691, 10.38], [0.173, 1.88, 6.246]], "Si": [[6.13, 6.817, 6.782], [0.542, 0.703, 7.3], [8.367, 7.916, 8.751], [9.443, 3.052, 10.602], [10.866, 10.247, 2.479], [1.737, 0.374, 1.123], [8.477, 0.807, 2.902], [0.462, 1.712, 10.203], [7.46, 11.345, 5.584], [9.406, 10.421, 7.503], [3.615, 6.557, 8.14], [10.238, 5.106, 1.468], [4.974, 9.451, 5.904], [5.796, 1.943, 6.948], [4.382, 4.674, 3.009], [7.285, 10.441, 9.652], [2.278, 2.313, 3.288], [9.4, 7.905, 1.826], [3.419, 4.391, 10.281], [4.355, 9.475, 8.833], [6.47, 4.466, 5.24], [10.287, 5.569, 9.206], [7.117, 1.321, 0.113], [9.196, 3.588, 3.971], [0.256, 3.229, 5.37], [11.253, 7.928, 3.969]], "Ti": [[3.23, 0.113, 5.608], [2.002, 6.562, 1.781], [3.614, 9.417, 0.239], [0.78, 6.14, 6.597]]}}, "structure_relaxed_by_dft": {"cubic_cell_side_angstrom": 11.483, "positions_angstrom": {"Al": [[5.888, 5.15, 0.287], [0.885, 4.751, 11.246], [4.99, 2.443, 10.002], [6.862, 8.201, 0.218]], "O": [[5.256, 4.983, 4.328], [0.828, 3.206, 10.617], [0.962, 7.353, 2.993], [1.168, 0.589, 11.112], [5.352, 7.884, 5.836], [3.369, 5.937, 2.739], [6.653, 6.549, 11.353], [4.942, 5.943, 7.445], [3.489, 3.382, 3.26], [1.121, 4.464, 6.007], [7.458, 0.276, 4.033], [7.445, 11.334, 10.963], [9.782, 7.542, 3.389], [2.039, 1.837, 1.761], [10.53, 9.043, 1.43], [7.059, 7.604, 7.865], [0.043, 7.299, 5.425], [3.035, 10.887, 1.133], [3.966, 10.08, 4.82], [10.206, 3.74, 5.229], [7.147, 1.162, 6.478], [2.618, 7.918, 0.757], [5.578, 1.639, 11.396], [10.84, 11.128, 7.613], [9.597, 4.1, 9.375], [4.505, 1.148, 6.345], [9.625, 6.514, 1.012], [11.439, 5.838, 10.3], [6.379, 10.204, 5.895], [0.91, 2.974, 3.893], [5.801, 10.175, 9.123], [7.92, 2.559, 10.855], [1.809, 11.376, 6.695], [8.892, 10.71, 6.0], [9.536, 11.129, 2.598], [5.893, 3.414, 6.306], [7.602, 1.243, 1.642], [11.311, 9.56, 3.899], [0.423, 5.243, 1.415], [9.068, 6.65, 9.378], [0.889, 1.426, 8.678], [7.945, 8.467, 1.525], [5.407, 4.541, 1.774], [9.416, 8.841, 7.921], [9.331, 2.094, 3.394], [3.295, 2.819, 9.927], [4.122, 9.806, 7.279], [10.948, 5.811, 7.761], [9.893, 3.901, 0.456], [9.684, 4.687, 2.906], [3.336, 9.982, 9.983], [5.092, 4.317, 10.482], [0.595, 11.17, 2.005], [4.219, 7.84, 8.959], [5.744, 2.007, 8.544], [2.654, 1.064, 4.199], [3.039, 5.395, 9.111], [5.343, 9.067, 0.323], [7.663, 3.831, 4.369], [2.362, 6.894, 7.187], [8.294, 11.012, 8.545], [7.069, 5.787, 5.982], [7.771, 8.86, 10.068], [2.618, 5.027, 0.085], [10.317, 1.695, 10.39], [0.193, 1.877, 6.229]], "Si": [[6.134, 6.819, 6.783], [0.55, 0.704, 7.292], [8.364, 7.923, 8.756], [9.451, 3.052, 10.611], [10.874, 10.255, 2.478], [1.741, 0.379, 1.118], [8.484, 0.807, 2.909], [0.477, 1.721, 10.197], [7.458, 11.344, 5.584], [9.41, 10.426, 7.503], [3.616, 6.55, 8.154], [10.247, 5.104, 1.477], [4.97, 9.446, 5.908], [5.801, 1.938, 6.953], [4.389, 4.691, 3.009], [7.285, 10.446, 9.655], [2.273, 2.335, 3.278], [9.404, 7.91, 1.828], [3.416, 4.375, 10.291], [4.356, 9.467, 8.849], [6.473, 4.464, 5.245], [10.29, 5.581, 9.223], [7.123, 1.318, 0.117], [9.199, 3.589, 3.98], [0.259, 3.236, 5.366], [11.264, 7.931, 3.972]], "Ti": [[3.229, 0.119, 5.591], [2.006, 6.569, 1.776], [3.601, 9.418, 0.238], [0.787, 6.142, 6.604]]}}, "run_times": ["melt and quench on the learned potential PET-MAD-S 1.6 (with VASP's single points, to correct its pressure), 6 runs (98 to 103 atoms): 6,435 to 7,390 s each on 4 vCPUs (AMD EPYC).", "r²SCAN+rVV10 relaxation in VASP, 6 runs (98 to 103 atoms): 296 to 971 s each on 16 vCPUs (AMD EPYC, Intel Xeon).", "r²SCAN response to a field in VASP, 4 runs (98 to 103 atoms): 1,462 to 1,875 s each on 16 vCPUs (AMD EPYC, Intel Xeon).", "r²SCAN+rVV10 force constants in VASP, 4 runs (98 to 103 atoms): 387 to 2,026 s each on 16 vCPUs (AMD EPYC, Intel Xeon).", "r²SCAN+rVV10 elastic constants in VASP, 6 runs (98 to 103 atoms): 713 to 1,137 s each on 16 vCPUs (AMD EPYC, Intel Xeon).", "HSE06 levels in VASP, 4 runs (98 to 103 atoms): 127 to 187 s each on 16 vCPUs (AMD EPYC).", "r²SCAN optical spectrum in VASP, 4 runs (98 to 103 atoms): 452 to 799 s each on 16 vCPUs (AMD EPYC).", "r²SCAN response to a field in VASP (again, by damped steps, as the Born charges had missed their sum rule), 2 runs (98 atoms): 1,593 to 2,273 s each on 16 vCPUs (AMD EPYC, Intel Xeon)."]}